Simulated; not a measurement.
{"formula": "AsP", "space_group": "C2/m", "property": "relaxed structure and formation energy", "method": {"name": "r²SCAN+rVV10", "program": "dft", "known_error": "On layered crystals in our tests, it missed measured formation enthalpies by 0.08 eV per atom and volumes by 1.9% on average. Its competing phases and elements may have used any of our builds. Put on one zero, their energies agreed within 0.13 meV per atom in nine of ten, but about one magnetic run in fifty ended in another state."}, "notes": ["The hull is built from a list of measured and predicted phases of these elements, in the same method. Most of those were relaxed by a learned potential and then loosely by DFT, which in a few left the potential's cell as it was.", "The formation energy is relative to grey As and black P (measured enthalpies usually start from red P or else from white P, which lies higher)."], "caution": "Some of these results are doubtful; see the notes after them.", "values": {"formation_energy_eV_per_atom": 0.056, "energy_above_hull_meV_per_atom": 56, "cohesive_energy_eV_per_atom": 3.25, "band_gap_eV": 0.0, "states_at_fermi_level_per_eV_per_atom": 0.06, "unenhanced_sommerfeld_coefficient_mJ_per_K2_per_mol_of_atoms": 0.13, "density_g_per_cm3": 3.74, "volume_Å3_per_atom": 23.5, "magnetic_order": "none", "dimensions_of_bonding": 2, "is_polar": false, "nearest_neighbours_Å": {"P–P": 2.28, "As–P": 2.37}, "neighbours": {"As": "1 P at 2.37 Å and 2 As at 2.45 Å", "P": "2 P at 2.28 Å and 1 As at 2.37 Å"}, "lowest_mixture_of_other_formulas": [{"formula": "As", "share_of_atoms": 0.5}, {"formula": "P", "share_of_atoms": 0.5}], "energy_above_that_mixture_meV_per_atom": 56}, "measured": ["Measured on AsP (alloy, Cmce): band gap 0.23 eV (FTIR absorption).", "Measured on P0.5As0.5 (alloy, Cmce): band gap 0.26 eV (absorption edge from polarised infrared reflection)."], "structure": {"cell": {"a": 10.958, "b": 3.417, "c": 5.94, "beta": 122.3}, "sites": [["As", "4i", 0.1722, 0, 0.338], ["P", "4i", 0.3127, 0, 0.143]], "relaxed_in": "r²SCAN+rVV10", "before_relaxation": {"source": "a calculated one from the Alexandria database", "space_group": "C2/m", "cell": {"a": 12.468, "b": 3.435, "c": 5.978, "beta": 117.75}, "sites": [["As", "4i", 0.1836, 0, 0.349], ["P", "4i", 0.3034, 0, 0.1318]]}}, "notes_on_the_results": {"notes": ["DFT reaches this structure both by itself and after a learned potential has taken the relaxation's first steps. No distortion of lower symmetry was looked for, except any that an order of spins or orbitals brings, so the crystal may be unstable against one.", "The states at the Fermi level are averaged over about 0.1 eV. Its bands overlap so little that this average may be what gives it most of them, so they and the Sommerfeld coefficient are only rough.", "The strongest bonds, judged by their lengths, form layers, and the shortest contact between those is As–As at 3.76 Å.", "Another structure of this formula, one from the Materials Project in space group C2/m too but with its atoms arranged differently, lies 31 meV per atom below the crystal. That structure has a formation energy of 0.025 eV per atom and 21.6 Å³ per atom, and is listed with 4 atoms in its primitive cell. On its own mesh of k-points, that structure's gap is 0.1 eV in r²SCAN+rVV10 (a full calculation, which looks between those k-points, may find it up to 1 eV narrower, or closed).", "No moments survive from a start with parallel spins.", "It has no gap, as the valence and conduction bands overlap, by at least 0.10 eV.", "Its bands, in r²SCAN+rVV10, touch or overlap only slightly, and that functional can close a real gap."]}, "run_times": {"relaxation_and_ground_state": ["The learned potential PET-MAD, first guess at the structure, which DFT may not use (4 atoms): 14 s on 4 vCPUs (AMD EPYC).", "r²SCAN+rVV10 single point, 4 runs (4 atoms): from 6 s (320 k-points, light settings) to 12 s (320 k-points, spin-polarised, light settings) on 4 vCPUs (AMD EPYC), summing to 39 s.", "r²SCAN+rVV10 relaxation, 4 runs (4 atoms): from 13 s (189 k-points, 6 steps) to 24 s (200 k-points, 12 steps) on 4 vCPUs (AMD EPYC), summing to 68 s.", "r²SCAN+rVV10 relaxation, 2 runs (4 atoms): 15 s (384 k-points, 10 steps) and 38 s (2,304 k-points, 9 steps) on 16 vCPUs (AMD EPYC).", "r²SCAN+rVV10 single point with band energies, 2 runs (4 atoms, 560 k-points): 9 s (bands at 614 k-points) and 16 s (bands at 2,242 k-points) on 16 vCPUs (AMD EPYC).", "r²SCAN+rVV10 single point with band energies, 2 runs (4 atoms, 560 k-points): 12 s (bands at 15 k-points) and 13 s (bands at 30 k-points) on 4 vCPUs (AMD EPYC).", "Together these used 31 vCPU-minutes."]}}